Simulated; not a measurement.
{"film": "amorphous InGaZnO₄", "defect": "one added H", "method": "Plane-wave PAW DFT in VASP 6.6.1, with the potentials In_d, Ga_d_GW, Zn, O and H, at 450 eV, in a periodic amorphous cell of about 72 metal atoms, made self-consistent at the one k-point (¼, ¼, ¼). Each run begins with a rough one in PBEsol, which in a charged cell gives a BRMIX warning, as it starts from neutral atoms. Every run is a single point at a structure that r²SCAN relaxed in our DFT code, in a cell that a learned potential had quenched. A defect's structure is a minimum from a search about one site. It needn't be the lowest there, nor its charge the stable one. The cell has one defect for about 100 O, and a uniform background cancels any charge. Its O are matched to the perfect film's by the least movement, which also names any vacant site, and a distance from the defect is from the nearest of that site and its H. r²SCAN and LAK are meta-GGAs, and HSE06 is a screened hybrid. A quadrupole coupling, as NMR sees it, is C_Q = eQV_zz/h, where V_zz is the largest principal value in size of the electric field gradient at the nucleus, with the atoms at rest and no spin. η is that tensor's asymmetry, from 0 to 1, and near 1 the sign of C_Q means little. Q is 2.85783 for ²H, −25.58 for ¹⁷O, 772 for ¹¹⁵In, 107 for ⁷¹Ga and 122 for ⁶⁷Zn, in mb (Pyykkö, Mol. Phys. 116, 1328, 2018), the last good to 8%. The cores are frozen, so their polarisation is left out. The atoms described are any H, any hydroxyl's O, the nearest metal to any H on metal and, where electrons are trapped, the nearby metal or pair of metals whose spheres gain most s electrons in r²SCAN. Beside an H, those must also match the metals that hold the electrons in our DFT code. If that leaves no O or no metal, the most changed one is added, which is that within 4 Å whose 1s level the defect moves most, up or down. In, Ga and Zn count as bonded to O within 2.65, 2.35 and 2.5 Å, and to H within 2.45, 2.2 and 2.25, and H to O within 1.3.", "film's_making": "The film is modelled by 8 cubic, periodic and stoichiometric cells of 168 atoms, with no surface and no hydrogen of their own. A learned potential cooled each from a melt, at 10 K/ps from 1,900 to 700 K, at no pressure. r²SCAN relaxed the cells to zero pressure, though a cube keeps a shear stress of about 1 GPa, and aged them: it put a vacancy (neutral, and +2) or a proton at each O, or a hydride beside each metal atom, relaxed, undid that and relaxed again, and kept any form that was over 0.04 eV lower with no O–O or metal–metal bond. A wider search can still find lower ones. A sputtered or ALD film isn't made so, and its structure may differ.", "known_errors": "Against PySCF's r²SCAN with all electrons in 11 small molecules, the gradients at In, Ga and Zn were on average 10 to 12% too small with the usual potentials, and 2 to 4% with semicore ones, which free the next s and p shells. With either they were about 4% too small at O, and 3% too large at H. In four cells of amorphous InGaZnO₄, semicore potentials raised In's by 10%, Ga's by 9% and Zn's by 4%. No value here is corrected for that. In five defects' cells with the usual potentials, a cutoff of 600 eV or four k-points moved an element's in r²SCAN by under 1% on average. No larger cell was tried, and no second code has repeated a film.", "lab_check": "Against seven measured couplings of Zn, Ga and O in crystalline oxides and hydroxides, r²SCAN's median miss was 20%, which misses our bar of 15%, LAK's 20% and HSE06's 18%. r²SCAN's were 20 to 26% too small at three Ga, 43% at the one Zn, and up to 17% too large at three O. With semicore potentials, which we tried afterwards, its median miss was 18%. We found none at In or H, or in a film.", "series": "Quadrupole couplings: added H atoms in amorphous InGaZnO₄", "cell": {"name": "cell 5, site 159", "atoms_with_no_defect": "In24 Ga24 Zn24 O96", "side_Å": 12.84, "film's_density_g/cm³": 5.84}, "charge": "−1", "hydrogen_is": "H on metal", "atoms_within_4_Å_of_the_defect_or_described_below,_by_their_numbers_in_this_cell,_xyz_in_Å": "H 168: 0.00 0.00 0.00; In 3: 1.61 -0.64 -0.67; In 18: -0.64 -1.62 1.32; O 158: -2.25 0.65 0.76; O 161: 1.22 -0.66 2.09; O 145: 0.41 -2.45 -0.36; Ga 43: -2.45 -0.33 -0.77; O 159: 0.47 2.43 0.79; Ga 46: 1.03 1.20 2.08; O 157: -1.41 0.13 -2.25; Zn 48: -1.41 2.36 0.28; O 111: 2.66 1.02 0.15; O 96: -2.26 -2.08 -0.12; O 116: 1.53 -0.18 -2.74; Ga 38: 1.98 2.76 -0.25; Ga 40: -0.12 -0.62 -3.42; O 163: -1.99 -1.04 2.91; Zn 51: -1.00 -3.24 -1.44; O 109: 3.03 -2.14 -0.54; O 151: -0.08 1.40 3.54; O 128: -2.57 2.56 -1.32; Ga 35: -1.99 1.81 -2.90", "about_this_form": ["This form came from a search for H on metal, which usually isn't the lowest at this charge: in r²SCAN a hydroxyl beside a metal–metal bond is often lower."], "nuclei": [{"nucleus": "²H of atom 168", "is": "an H on metal", "neighbours_(and_how_many_O_each_metal_has)": "In at 1.86 Å (4 O), In at 2.19 Å (5 O); nearest O at 2.47 and 2.50 Å", "C_Q_MHz": {"r²SCAN": 0.032, "LAK": 0.034, "HSE06": 0.033}, "η": {"r²SCAN": 0.35, "LAK": 0.34, "HSE06": 0.37}}, {"nucleus": "¹⁷O of atom 109", "is": "the most changed O within 4 Å", "neighbours_(and_how_many_O_each_metal_has)": "Ga at 1.81 Å (4 O), In at 2.06 Å (4 O), In at 2.15 Å (6 O)", "from_the_defect_Å": 3.75, "in_the_perfect_film": "Ga at 1.83 Å (4 O), In at 2.03 Å (4 O), In at 2.06 Å (5 O)", "moved_from_there_Å": 0.36, "in_the_perfect_film_in_r²SCAN": {"C_Q_MHz": 5.39, "η": 0.31}, "C_Q_MHz": {"r²SCAN": 4.25, "LAK": 3.91, "HSE06": 4.47}, "η": {"r²SCAN": 0.38, "LAK": 0.39, "HSE06": 0.38}}, {"nucleus": "¹¹⁵In of atom 3", "is": "the nearest metal to an H on metal", "neighbours": "O at 2.06, 2.12, 2.13 and 2.19 Å; H at 1.86 Å; nearest metal In at 3.16 Å", "from_the_defect_Å": 1.86, "in_the_perfect_film": "O at 2.03, 2.04, 2.04 and 2.09 Å; nearest metal Ga at 3.24 Å", "moved_from_there_Å": 0.2, "in_the_perfect_film_in_r²SCAN": {"C_Q_MHz": 226, "η": 0.76}, "C_Q_MHz": {"r²SCAN": -187, "LAK": -188, "HSE06": -194}, "η": {"r²SCAN": 0.78, "LAK": 0.78, "HSE06": 0.78}}], "other_atoms_within_4_Å": {"columns": "the atom (and its neighbours), its distance from the defect in Å, C_Q in MHz in the perfect film in r²SCAN, the same here in r²SCAN, LAK and HSE06, and η here in r²SCAN", "rows": ["In 18 (5 O and 1 H, was 6 O) 2.19 -231 -155 -154 -166 0.07", "O 158 (InGaZn, was In2GaZn) 2.47 -1.85 4.13 3.92 4.26 0.38", "O 161 (In2Ga) 2.50 4.39 4.57 4.30 4.78 0.49", "O 145 (In3Zn, was In2Zn) 2.51 3.83 1.95 1.77 2.05 0.77", "Ga 43 (4 O) 2.59 -11.7 -10.1 -10.0 -10.4 0.54", "O 159 (Ga2Zn) 2.59 5.21 5.08 4.85 5.21 0.38", "Ga 46 (4 O) 2.61 -9.0 -15.0 -15.0 -15.6 0.57", "O 157 (Ga3) 2.65 5.68 5.97 5.63 6.13 0.45", "Zn 48 (4 O) 2.76 24.2 23.0 23.4 23.3 0.38", "O 111 (In2Ga) 2.85 6.13 5.00 4.71 5.18 0.18", "O 96 (InGa2Zn) 3.07 -3.31 -3.43 -3.35 -3.49 0.62", "O 116 (In2Ga) 3.14 4.97 5.44 5.02 5.73 0.37", "Ga 38 (4 O) 3.40 21.7 -20.3 -20.4 -21.2 0.93", "Ga 40 (4 O) 3.48 8.8 15.2 15.3 15.9 0.25", "O 163 (In3Zn) 3.68 2.76 2.99 2.75 3.21 0.36", "Zn 51 (5 O) 3.68 28.0 42.9 43.6 43.1 0.40", "O 151 (Ga2Zn) 3.81 5.11 5.11 4.77 5.32 0.70", "O 128 (InGaZn) 3.86 3.95 4.19 4.01 4.29 0.47", "Ga 35 (4 O) 3.96 19.0 19.3 19.4 20.0 0.31"]}, "run_times": ["r²SCAN ground state, with core levels and field gradients, in VASP, 2 runs (168 to 169 atoms): 502 to 882 s each on 16 vCPUs (AMD EPYC).", "LAK ground state, with core levels and field gradients, in VASP (169 atoms): 1,595 s on 16 vCPUs (AMD EPYC).", "HSE06 ground state, with core levels and field gradients, in VASP (169 atoms): 3,877 s on 16 vCPUs (Intel Xeon)."]}